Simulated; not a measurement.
{"formula": "Rb2Ca(SeO3)2", "space_group": "R-3m", "property": "effective masses", "method": {"name": "r²SCAN+rVV10 without spin–orbit coupling or phonons, as the bare bands' conductivity masses, averaged over each edge's carriers at 300 K", "program": "The DFT code and BoltzTraP2 26.3.1", "known_error": "In our tests against HSE06 with spin–orbit coupling, r²SCAN's mean masses were 8% off for the electrons of 12 semiconductors and 13% off for the holes of nine, which were mostly too light."}, "notes": ["A carrier's mass is the harmonic mean over directions.", "The distance to the next band is the least at one k-point, among the states within 0.1 eV of the edge.", "Coordinates of k are in the reciprocal axes of the conventional cell.", "The remaining notes are on the crystal's structure and ground state.", "The gap in r²SCAN+rVV10 is typically 20 to 30% too narrow, by our tests."], "caution": "The crystal's structure or ground state is in some doubt; see the notes after the results.", "structure": {"cell": {"a": 6.003, "c": 23.953}, "sites": [["Rb", "6c", 0, 0, 0.2759], ["Ca", "3a", 0, 0, 0], ["Se", "6c", 0, 0, 0.4179], ["O", "18h", 0.147, 0.853, 0.6127]], "relaxed_in": "r²SCAN+rVV10", "starting_structure": "a calculated one from the Alexandria database"}, "values": {"electron_mass_mₑ": 1.5, "electron_masses_by_direction_mₑ": {"in the ab plane": 1.8, "along c": 1.1}, "electron_density_of_states_mass_mₑ": 3.4, "effective_density_of_conduction_states_at_300_K_per_cm3": 1.6e+20, "conduction_bottom_at": "zone-boundary point k = (0.5, 0, 0.5)", "distance_to_the_next_conduction_band_eV": 0.53, "hole_mass_mₑ": 1.6, "hole_masses_by_direction_mₑ": {"in the ab plane": 2.7, "along c": 0.88}, "hole_density_of_states_mass_mₑ": 1.8, "effective_density_of_valence_states_at_300_K_per_cm3": 5.9e+19, "valence_top_at": "Γ", "distance_to_the_next_valence_band_eV": 0.58}, "ground_state": {"method": "r²SCAN+rVV10", "program": "dft", "energy_above_hull_meV_per_atom": 74, "magnetic_order": "none"}, "notes_on_the_results": {"notes": ["The remaining notes are on the crystal's structure and ground state.", "The crystal lies 74 meV per atom above another structure of this formula, one from our own calculations in space group R-3m too but with its atoms arranged differently."]}, "run_times": {"this_property": ["r²SCAN+rVV10 single point with band energies (11 atoms, 49 k-points, bands at 28 k-points): 12 s on 4 vCPUs (Intel Xeon).", "r²SCAN+rVV10 single point with band energies, 4 runs (11 atoms, 49 k-points): from 11 s (bands at 180 k-points) to 42 s (bands at 320 k-points) on 16 vCPUs (Intel Xeon), summing to 83 s.", "BoltzTraP2, band interpolation and Boltzmann transport (11 atoms, 2 bands, 424 irreducible k-points): 3 s on 4 vCPUs (Intel Xeon).", "Together these used 23 vCPU-minutes."]}}